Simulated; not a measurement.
{"formula": "Li2CuW2O8", "space_group": "P-1", "property": "band gap", "method": {"name": "HSE06, without phonons or spin–orbit coupling, but for the values that name the coupling", "program": "dft", "known_error": "In our tests on nine magnetic oxides of copper, HSE06's gap was always wider than the measured one, by 1.4 eV on average."}, "notes": ["Whether the gap is direct is judged in the zone of the magnetic cell, which is twice as large as the crystal's primitive cell and folds its bands.", "Excitations within a partly filled d shell can absorb light far below this gap.", "That is with the moments along c, and is only an estimate, since a magnet's band edges may be other states in the two methods.", "The remaining notes are on the crystal's structure and ground state.", "r²SCAN can choose the wrong magnetic order, or give one to a crystal that really has none."], "structure": {"cell": {"a": 4.992, "b": 5.451, "c": 5.873, "alpha": 71.35, "beta": 85.11, "gamma": 66.62}, "sites": [["Li", "2i", 0.4394, 0.0782, 0.2272], ["Cu", "1a", 0, 0, 0], ["W", "2i", 0.2243, 0.5395, 0.6616], ["O", "2i", 0.1599, 0.2926, 0.4309], ["O", "2i", 0.223, 0.229, 0.9102], ["O", "2i", 0.2603, 0.7511, 0.8234], ["O", "2i", 0.3549, 0.721, 0.3556]], "relaxed_in": "r²SCAN", "starting_structure": "a measured one from the Crystallography Open Database"}, "values": {"band_gap_eV": 3.71, "gap_type": "indirect", "least_direct_gap_eV": 3.82, "band_gap_with_spin_orbit_eV": 3.7, "sizes_of_the_largest_moments_within_atomic_spheres_μB": {"Cu": 0.77}}, "measured": ["Measured: ordered moment 0.65 μB (for Cu, at 1.5 K, by neutron diffraction, on a polycrystal).", "Measured: ordered moment 0.65 μB (for Cu, 1.5 K, neutron powder diffraction)."], "ground_state": {"method": "r²SCAN", "program": "dft", "energy_above_hull_meV_per_atom": 0, "band_gap_eV": 1.46, "band_gap_with_spin_orbit_eV": 1.46, "magnetic_order": "antiferromagnetic"}, "notes_on_the_results": {"notes": ["The gap with spin–orbit coupling is HSE06's, less the 0.01 eV that the coupling takes from the gap in r²SCAN on this structure."]}, "run_times": {"this_property": ["HSE06 single point with band energies (26 atoms, 30 k-points, bands at 9 k-points, spin-polarised): 83 s on 16 vCPUs (AMD EPYC)."]}}